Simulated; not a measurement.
{"formula": "Ba2Ag5Zn4", "space_group": "C2/m", "property": "electric field gradients and quadrupole couplings", "method": {"name": "r²SCAN", "program": "dft", "known_error": "In our tests on 74 crystals, 83 quadrupole couplings of various elements lay typically 10% from the measured ones, and within 25% four times in five, though small ones can be far off."}, "notes": ["The gradients are for atoms at rest. Vzz is the tensor's principal value of largest size. A coupling is the size of eQVzz/h, for the isotope's tabulated quadrupole moment Q (Stone, IAEA, INDC(NDS)-0833, 2021). A site's number counts its element's sites in the structure's order."], "caution": "Some of these results are doubtful; see the notes after them.", "values": {"sites": {"Ba": {"Vzz_1e21_V_per_m2": 5.11, "asymmetry": 0.42, "isotope": "137Ba", "quadrupole_coupling_size_MHz": 29.1, "highest_NQR_line_MHz": 15.0}, "Ag1": {"Vzz_1e21_V_per_m2": -10.7, "asymmetry": 0.49}, "Ag2": {"Vzz_1e21_V_per_m2": -8.54, "asymmetry": 0.69}, "Zn1": {"Vzz_1e21_V_per_m2": -4.91, "asymmetry": 0.06, "Vzz_axis": "at 20° to its shortest bond (to Zn)", "isotope": "67Zn", "quadrupole_coupling_size_MHz": 14.5, "highest_NQR_line_MHz": 4.35}, "Zn2": {"Vzz_1e21_V_per_m2": -4.36, "asymmetry": 0.16, "Vzz_axis": "towards a neighbouring Zn", "isotope": "67Zn", "quadrupole_coupling_size_MHz": 12.9, "highest_NQR_line_MHz": 3.84}}}, "structure": {"cell": {"a": 13.375, "b": 5.842, "c": 8.438, "beta": 128.48}, "sites": [["Ba", "4i", 0.282, 0, 0.7186], ["Ag", "2a", 0, 0, 0], ["Ag", "8j", 0.0462, 0.2447, 0.7554], ["Zn", "4i", 0.2266, 0, 0.0669], ["Zn", "4i", 0.3858, 0, 0.4364]], "relaxed_in": "r²SCAN", "starting_structure": "a calculated one from the Alexandria database"}, "ground_state": {"method": "r²SCAN", "program": "dft", "energy_above_hull_meV_per_atom": 79, "magnetic_order": "none"}, "notes_on_the_results": {"notes": ["At Ba, Ag1 and Ag2, a coarser mesh of k-points may change the gradient by up to a quarter, or by 0.04 × 10²¹ V/m² where it is small."]}, "run_times": {"this_property": ["r²SCAN single point with electric field gradients, 2 runs (11 atoms): 19 s (360 k-points) and 38 s (720 k-points) on 16 vCPUs (Intel Xeon)."]}}